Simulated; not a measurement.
{"formula": "ZrSbH", "space_group": "P-6m2", "property": "plasma frequency and Fermi velocity", "method": {"name": "r²SCAN", "program": "The DFT code and BoltzTraP2 26.3.1", "known_error": "In our tests on 28 metals, its plasma frequencies missed the measured ones by 13% in the median and were mostly too high, most of all in the magnets Fe and FeSn, at 1.7 and 2.6 times the measured."}, "caution": "Some of these results are doubtful; see the notes after them.", "values": {"plasma_frequency_eV": null, "rms_fermi_velocity_1e5_m_per_s": null, "resistivity_times_mean_free_path_1e-16_ohm_m2": null}, "structure": {"cell": {"a": 3.781, "c": 3.972}, "sites": [["Zr", "1a", 0, 0, 0], ["Sb", "1d", "1/3", "2/3", 0.5], ["H", "1e", "2/3", "1/3", 0]], "relaxed_in": "r²SCAN", "starting_structure": "a calculated one from the Alexandria database"}, "ground_state": {"method": "r²SCAN", "program": "dft", "energy_above_hull_meV_per_atom": 0, "magnetic_order": "none"}, "notes_on_the_results": {"notes": ["BoltzTraP2 interpolated the bands from 5400 irreducible k-points. The sums over the Fermi surface are at 300 K, without spin–orbit coupling. The plasma frequency is Drude's, unscreened. All electrons are taken to have one mean free path λ, which isn't calculated. Correlations that make electrons heavier are left out. The figures below failed a check, so they are only a guide, and aren't given as values.", "The plasma frequency is 0.35 eV in the ab plane and 0.08 along c, with a root mean square of 0.29. The root-mean-square velocity is 5.20 × 10⁵ m/s. On their own k-mesh, these sums have 0.002 states per eV and atom at the Fermi level.", "The resistivity times λ is 3300 × 10⁻¹⁶ Ω m² in the ab plane and 12000 along c, with a harmonic mean of 4300. A product of over 999 isn't given as a value, since it is only rough, and the k-mesh's noise can make it far too low.", "With under 0.02 states per eV and atom at the Fermi level the sums are unsure, since the k-meshes may miss or misjudge such small pockets of carriers. The valence and conduction bands overlap by next to nothing, if at all, so the number of carriers depends strongly on the temperature.", "A plasma frequency under 0.2 eV may be mostly the k-mesh's noise.", "The remaining notes are on the crystal's structure and ground state.", "The ground state's bands, in r²SCAN, touch or overlap only slightly, and that functional can close a real gap."]}, "run_times": {"this_property": ["r²SCAN single point with band energies, 7 runs (3 atoms, 1,210 k-points): from 4 s (bands at 133 k-points) to 10 s (bands at 297 k-points) on 4 vCPUs, summing to 45 s.", "r²SCAN single point with band energies, 3 runs (3 atoms, 1,210 k-points): from 6 s (bands at 1,938 k-points) to 10 s (bands at 2,700 k-points) on 16 vCPUs (Intel Xeon), summing to 26 s.", "BoltzTraP2, band interpolation and Boltzmann transport, 4 runs (3 atoms, 5 bands): from 5 s (133 irreducible k-points) to 34 s (1,938 irreducible k-points) on 4 vCPUs (AMD EPYC), summing to 55 s.", "BoltzTraP2, band interpolation and Boltzmann transport (3 atoms, 5 bands, 5,400 irreducible k-points): 3.8 min on 32 vCPUs (AMD EPYC).", "Together these used 2.2 vCPU-hours."]}}